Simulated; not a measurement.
{"formula": "MgTi2O5", "space_group": "Cmcm", "property": "point defect", "of": {"defect": "Ti on Mg's site"}, "method": {"name": "DD-RSH-CAM supercell at one k-point, with the atoms held where r²SCAN left them after a search in PBEsol, and corrected for its size", "program": "Our DFT code for the hybrid's energies, with VASP 6.6.1 for the search and the defect's orbitals, our DFT code for the band gap and the permittivities, and pydefect 0.10.1 for the correction", "known_error": "This sort of defect wasn't checked systematically, but donors' levels deeper than 0.1 eV were 0.4 eV from measured ones on average, and anion vacancies' 0.2 eV. Those checks against measurement, and any on this hybrid's levels in the notes, took its energies from VASP, and weren't repeated with our DFT code's, which are used here."}, "notes": ["Charges from +2 to 0 were calculated, in a supercell of 80 atoms whose images lie 9.7 Å apart. There, at one mean-value k-point, away from Γ, VASP relaxed eight defect structures with PBEsol, and then, with r²SCAN, the best at each charge that the defect held. A relaxation stops, often at its first step in the second functional, once it is predicted to gain under 4 meV more in the first or 8 meV in the second, and that gain is counted. One that runs out of steps may have up to 50 meV left. The size correction (after Kumagai and Oba) uses a static permittivity of 19 to 27 by axis.", "Where Ti has a partly filled d or f shell, its levels are less sure, since its structures and spins are r²SCAN's, and a hybrid too can misplace such a shell.", "Only the nearest neighbours are listed, so longer bonds may be left out.", "The remaining notes are on the crystal's structure and ground state.", "In a wide-gap oxide of Ti, V, Nb, Ta, Mo or W, the gap in r²SCAN is typically 0 to 15% below the measured edge of absorption, by our tests."], "caution": "Some of these results are doubtful; see the notes after them.", "values": {"host_band_gap_eV": 5.93, "stable_charges": [2, 1, 0], "further_charges_may_be_stable": true, "transition_levels": [{"charges": "+2/+1", "above_valence_band_eV": 4.24, "below_conduction_band_eV": 1.69}, {"charges": "+1/0", "above_valence_band_eV": null, "below_conduction_band_eV": null}]}, "structure": {"cell": {"a": 3.729, "b": 9.725, "c": 10.015}, "sites": [["Mg", "4c", 0, 0.196, 0.25], ["Ti", "8f", 0, 0.1328, 0.5672], ["O", "4c", 0, 0.7832, 0.25], ["O", "8f", 0, 0.0465, 0.113], ["O", "8f", 0, 0.3137, 0.0623]], "relaxed_in": "r²SCAN", "starting_structure": "a calculated one from the Materials Project"}, "ground_state": {"method": "r²SCAN", "program": "our DFT code", "energy_above_hull_meV_per_atom": 0, "magnetic_order": "none"}, "notes_on_the_results": {"notes": ["VASP then ran DD-RSH-CAM on two of the defect's structures and on the perfect cell, with the atoms held. Those are the states that were stable in r²SCAN or might become so, and the hybrid hasn't tested any other charge. The valence-band top is the perfect cell's highest level, moved by r²SCAN's step from its k-point to the true top, and the gap of 5.9 eV is DD-RSH-CAM's by our DFT code. DD-RSH-CAM's share of exact exchange falls from 100% at short range to 21% at long range, which is the inverse of the crystal's electronic permittivity, and is half way between at 0.3 Å. Where a band edge is made of d levels whose shell isn't full, DD-RSH-CAM's gap can be far too wide: by 1 to 3 eV in the monoxides from MnO to NiO (Liu et al., 2020, J. Phys.: Condens. Matter 32, 015502). In our tests it is 0.7 eV too wide in TiO₂, whose shell is empty, and in LiCoO₂, whose cobalt has no moment, it is 6.5 eV where HSE06 gives 4.2. Our DFT code then ran each of VASP's DD-RSH-CAM supercells again, with its own PAW files, starting from VASP's spins, and sought no other spin. The hybrid's energies and forces, the potentials for its size corrections and the perfect cell's levels are all our DFT code's. VASP's runs give only the shapes and heights of the defect's orbitals, which decide whether a state counts, and the atoms' shares of the spin.", "As the Fermi level rises through the gap, the defect's charge goes from +2 to +1, then 0. (+2/+1) lies 4.24 eV above the valence-band top and 1.69 eV below the conduction-band bottom. (+1/0) isn't settled: at a charge of 0, a further electron may well be held like the one before it, but this method can't show by how much. It isn't known whether the defect can turn negative.", "Counting from the valence-band top, the study from r²SCAN's energies, in HSE06's gap of 4.5 eV, has (+2/+1) at 3.73 eV; (+1/0) not settled. That puts (+2/+1) 0.75 eV below HSE06's conduction-band bottom. That study's energy at a charge of +1 isn't plain r²SCAN's, whose self-interaction tends to spread a carrier. The trapped electron's energy is taken from its orbital, as calculated in the same structure without that carrier. That study's figures are by VASP.", "At a charge of +2, it has 6 O at 1.91 to 2.10 Å, where Mg had 6 O at 2.00 to 2.20 Å. At a charge of +1, with one unpaired electron and 93% of the atoms' spin on one Ti, it has 6 O at 1.97 to 2.14 Å, where Mg had 6 O at 2.00 to 2.20 Å.", "At a charge of +2, DD-RSH-CAM leaves a force of 0.7 eV/Å, net of any in the perfect cell, on an atom, so that state might gain up to some tenths of an eV by relaxing. With self-interaction taken out, the study in r²SCAN traps an electron 0.75 eV from the conduction-band bottom, at a charge of +1. Methods can differ by half an eV or more on such a carrier, even on one structure."]}, "run_times": {"this_property": ["Our DFT code, r²SCAN DFPT permittivity and Born charges with their ground state (16 atoms, 48 k-points, further k-points of its own for the field's response): 10 s on 16 vCPUs (AMD EPYC).", "Our DFT code, RPA@r²SCAN dielectric matrix at one q-point with its ground state (16 atoms, 5 k-points, 757 empty bands, 150 eV screening cutoff): 12 s on 16 vCPUs (AMD EPYC).", "Our DFT code, DD-RSH-CAM single point (16 atoms, 30 k-points): 30 s on 16 vCPUs (AMD EPYC).", "Our DFT code, DD-RSH-CAM's screened stand-in single point with band energies (16 atoms, 30 k-points, bands at 3 k-points): 44 s on 16 vCPUs (AMD EPYC).", "Our DFT code, r²SCAN single point (16 atoms, 48 k-points): 5 s on 4 vCPUs (AMD EPYC).", "Our DFT code, HSE06 single point with band energies (16 atoms, 30 k-points, bands at 3 k-points): 40 s on 16 vCPUs (AMD EPYC).", "Our DFT code, r²SCAN single point with band energies (16 atoms, 108 k-points, bands at 4 k-points): 7 s on 4 vCPUs (AMD EPYC).", "Our DFT code, r²SCAN DFPT Γ-point phonons, permittivity and Born charges with their ground state (16 atoms, 48 k-points, further k-points of its own for the field's response): 28 s on 16 vCPUs (AMD EPYC).", "pydefect, finite-size charge corrections, 16 runs: 1 to 7 s each on 4 vCPUs, summing to 50 s.", "Our DFT code, DD-RSH-CAM single point of a supercell, 3 runs (80 atoms, 1 k-point): from 7.8 min to 35 min (spin-polarised) on 4 vCPUs (Intel Xeon), summing to 52 min.", "Its runs, timed or not, include those on the perfect crystal, and the semilocal search for the defect's structures."]}}